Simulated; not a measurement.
{"formula": "Ag2TcF6", "space_group": "P4_2/mnm", "property": "orbital make-up of the electronic states", "method": {"name": "r²SCAN, with Löwdin's projections of the states", "program": "our DFT code", "known_error": "In our tests on 61 crystals, our DFT code and VASP agreed within 0.05 eV on a centre and 1 point on a share nine times in ten, but another choice of orbitals often changes a share by 10 to 60% of itself, and typically moves a centre by 0.1 eV, or by 0.3 for an early metal's d and 0.7 for a metal's p."}, "notes": ["Our DFT code projects the states on free atoms' orbitals, made orthogonal by Löwdin's method, and our own script averages over energy, so counts and shares are approximate.", "A shell's centre is the mean energy of the middle 80% of its filled states, over all its element's atoms, and its marks are the means around their 10% and 90% points. Its count includes its share of the bonds, so a formally empty shell has one too.", "What a shell has below the lowest energy that is counted, as in the 2s bands of N, O and F, is left out, so its count can be short.", "Energies are from the valence-band top, and states are counted down to −12 eV. A shell may have gaps between its marks, so its centre is a mean and needn't be a level. Weight in a distant band can pull a mark far out, and the centre too.", "The shares of the highest filled and the lowest empty state are means over any states that are degenerate with them. Those within 0.3 eV can differ, since a flatter band nearby can outweigh that state.", "The rest of the states lies in shells that aren't named, such as most elements' outer s, or in no orbital, as between the atoms. Most metals' empty p shells aren't projected on, so their neighbours' counts and shares take in part of that weight.", "The remaining notes are on the crystal's structure and ground state.", "r²SCAN can choose the wrong magnetic order, or give one to a crystal that really has none."], "caution": "The crystal's structure or ground state is in some doubt; see the notes after the results.", "structure": {"cell": {"a": 5.224, "c": 10.52}, "sites": [["Ag", "4e", 0, 0, 0.3385], ["Tc", "2a", 0, 0, 0], ["F", "4f", 0.263, 0.263, 0], ["F", "8j", 0.3209, 0.3209, 0.3639]], "relaxed_in": "r²SCAN", "starting_structure": "a calculated one from the Open Quantum Materials Database"}, "values": {"filled_shells": {"Ag 4d": {"electrons_per_atom": 9.9, "centre_eV": -1.04, "lower_mark_eV": -2.4, "upper_mark_eV": -0.5}, "Tc 4d": {"electrons_per_atom": 4.5, "centre_eV": -3.5, "lower_mark_eV": -6.7, "upper_mark_eV": -0.2}, "F 2p": {"electrons_per_atom": 5.6, "centre_eV": -4.61, "lower_mark_eV": -6.3, "upper_mark_eV": -2.8}}, "shares_within_0.3_eV_of_the_valence_band_top_percent": {"Ag 4d": 38, "Tc 4d": 33, "F 2p": 26, "the rest": 2}, "shares_within_0.3_eV_of_the_conduction_band_bottom_percent": {"Tc 4d": 81, "F 2p": 15, "Ag 4d": 1, "the rest": 4}, "shares_of_the_highest_filled_state_percent": {"Ag 4d": 40, "Tc 4d": 31, "F 2p": 27, "the rest": 2}, "shares_of_the_lowest_empty_state_percent": {"Tc 4d": 81, "F 2p": 9, "the rest": 9}, "other_spins_edge_below_the_valence_band_top_eV": 0.32, "other_spins_edge_above_the_conduction_band_bottom_eV": 0.29, "top_and_bottom_have_opposite_spins": true}, "ground_state": {"method": "r²SCAN", "program": "our DFT code", "energy_above_hull_meV_per_atom": 0, "magnetic_order": "ferromagnetic", "kind_of_order_is_decided_in_this_method": false}, "notes_on_the_results": {"notes": ["The remaining notes are on the crystal's structure and ground state.", "The magnetic order is undecided, since the lowest states are too close to rank with confidence.", "The gap depends on the order: in r²SCAN and on the same k-points, another state, with opposed spins and no net moment, has a gap that is 0.14 eV wider.", "Without a U, the gap in r²SCAN of a compound with moments on an open d shell can be several times too narrow."]}, "run_times": {"this_property": ["Our DFT code, r²SCAN single point with density of states (18 atoms, 75 k-points, 726-point k-mesh for the density of states, spin-polarised): 43 s on 16 vCPUs (Intel Xeon)."]}}